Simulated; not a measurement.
{"formula": "YF3", "space_group": "Pnma", "property": "relaxed structure and ground state", "method": {"name": "r²SCAN+rVV10", "program": "dft", "in_general": "The crystal is relaxed with density functional theory in a plane-wave PAW code, using r²SCAN+rVV10, with spin. That is r²SCAN, a meta-GGA functional, with the nonlocal rVV10 term for dispersion forces. DFT starts from a learned potential's guess (PET-MAD or PET-OMat) where that lies near the starting structure, and from the starting structure too where the guess goes far. A few collinear magnetic orders are tried wherever a moment survives, and the relaxation keeps the starting symmetry unless such an order lowers it. All this is at 0 K, for perfectly ordered crystals, without zero-point energy, spin–orbit coupling or a Hubbard U."}, "values": {"volume_Å3_per_atom": 11.83, "density_g_per_cm3": 5.12, "formation_energy_eV_per_atom": -4.543, "cohesive_energy_eV_per_atom": 6.29, "band_gap_eV": 8.72, "least_direct_gap_eV": 8.72, "magnetic_order": "none"}, "structure": {"cell": {"a": 6.374, "b": 6.837, "c": 4.341}, "sites": [["Y", "4c", 0.1308, 0.25, 0.0634], ["F", "4c", 0.4783, 0.25, 0.9144], ["F", "8d", 0.166, 0.5632, 0.8827]], "relaxed_in": "r²SCAN+rVV10", "starting_structure": "a measured one from the Crystallography Open Database", "before_relaxation": {"space_group": "Pnma", "cell": {"a": 6.353, "b": 6.85, "c": 4.393}, "sites": [["Y", "4c", 0.134, 0.25, 0.059], ["F", "4c", 0.472, 0.25, 0.899], ["F", "8d", 0.165, 0.56, 0.863]]}}, "measured": ["Measured at an unlisted temperature: a = 6.353 Å, b = 6.850 Å and c = 4.393 Å (Zalkin and Templeton, Journal of the American Chemical Society 75, 2453, 1953; COD 4124705). The relaxed volume is 1.1% smaller. In the measured cell, the relaxed fractional coordinates put every atom within 0.09 Å of its measured place."], "notes_on_the_results": {"notes": ["Relaxed YF₃: space group Pnma, 16 atoms in the primitive cell, 11.83 Å³ per atom, 5.12 g/cm³", "Neighbours: Y has 9 F (7 at 2.29, 1 at 2.31 and 1 at 2.47 Å). F1 has 3 Y (1 at 2.29, 1 at 2.31 and 1 at 2.47 Å). F2 has 3 Y at 2.29 Å. The shortest Y–Y distance is 3.58 Å.", "Formation energy: −4.543 eV per atom, from hcp Y (space group P6_3/mmc, ferromagnetic in r²SCAN+rVV10, unlike the real metal; the moments lower it by about 40 meV per atom) and F₂ molecules.", "Cohesive energy: 6.29 eV per atom, from free atoms. The elements' own are Y 4.34, F 0.89. The calculated values leave out spin–orbit coupling, which lowers the cohesive energy of this crystal by 0.01 eV per atom, to 6.28. That estimate has only the changes in the elements' own cohesive energies.", "Magnetism: no moments survive from a start with parallel spins.", "Band gap (r²SCAN+rVV10): 8.72 eV, direct, at a point near k = (0, 0, 0.48). Here k is in the reciprocal axes of the conventional cell."]}, "run_times": {"this_calculation": ["r²SCAN+rVV10 single point, 2 runs (16 atoms): 6 s (48 k-points, spin-polarised) and 12 s (192 k-points) on 4 vCPUs.", "r²SCAN+rVV10 relaxation (16 atoms, 48 k-points, 6 steps): 10 s on 4 vCPUs (Intel Xeon 6975P-C).", "r²SCAN+rVV10 single point with band energies, 3 runs (16 atoms, 48 k-points): from 7 s (bands at 20 k-points) to 11 s (bands at 87 k-points) on 4 vCPUs, summing to 28 s.", "Together these used 3.7 vCPU-minutes."]}}